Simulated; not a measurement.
{"formula": "GdB6O9(OH)3", "space_group": "R3c", "property": "band gap", "method": {"name": "HSE06, without phonons or spin–orbit coupling", "program": "dft", "known_error": "In our tests on 19 crystals other than halides to which it gave over 6 eV, HSE06 missed the measured gap, mostly an edge of absorption, by 0.65 eV on average, and was usually too narrow."}, "notes": ["HSE06 with spin–orbit coupling isn't set up here for magnets.", "Coordinates of k are in the reciprocal axes of the conventional cell.", "The remaining notes are on the crystal's structure and ground state.", "r²SCAN can choose the wrong magnetic order, or give one to a crystal that really has none."], "caution": "The crystal's structure or ground state is in some doubt; see the notes after the results.", "values": {"band_gap_eV": 7.95, "gap_type": "direct", "valence_top_at": "Γ", "conduction_bottom_at": "Γ", "least_direct_gap_eV": 7.95, "band_gap_with_spin_orbit_eV": null}, "structure": {"cell": {"a": 8.434, "c": 20.689}, "sites": [["Gd", "6a", 0, 0, -0.0001], ["H", "18b", 0.0837, 0.5347, 0.0531], ["B", "18b", -0.0003, 0.2935, 0.5836], ["B", "18b", 0.0985, 0.4245, 0.8012], ["O", "18b", 0.0659, 0.2418, 0.9261], ["O", "18b", 0.0921, 0.2262, 0.0833], ["O", "18b", 0.0919, 0.3431, 0.1855], ["O", "18b", 0.1397, 0.3356, 0.3006]], "relaxed_in": "r²SCAN", "starting_structure": "a guess, made by putting other elements into another crystal's structure, and relaxing or resizing it with learned potentials"}, "ground_state": {"method": "r²SCAN", "program": "dft", "energy_above_hull_meV_per_atom": 0, "band_gap_eV": 5.27, "magnetic_order": "ferromagnetic", "kind_of_order_is_decided_in_this_method": false}, "notes_on_the_results": {"notes": ["Both edges belong to the majority spin.", "The valence bands are as high at a point near k = (0.14, 0.14, 0), to within 0.01 eV.", "The remaining notes are on the crystal's structure and ground state.", "The magnetic order is undecided, since the lowest states are too close to rank with confidence."]}, "run_times": {"this_property": ["HSE06 single point with band energies (44 atoms, 16 k-points, bands at 3 k-points, spin-polarised): 2.5 min on 16 vCPUs (Intel Xeon)."]}}